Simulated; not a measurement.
{"formula": "Mn2TiV3(PO4)6", "space_group": "P1", "property": "altermagnetism and spin splitting", "method": {"name": "r²SCAN+U (U = 1.7 eV on Mn, 1.4 eV on Ti and 1 eV on V)", "program": "dft", "known_error": "Its classing of a given order agreed with a second analysis for all 137 antiferromagnets in our tests, so it is as sure as the calculated order and structure."}, "notes": ["These values belong to the calculated collinear order, which may well not be the real one, and another order would have others.", "The remaining notes are on the crystal's structure and ground state.", "In our tests on oxides, the gap in r²SCAN with a U missed measured ones by 0.5 eV on average, and was about as often too wide as too narrow.", "r²SCAN+U can choose the wrong magnetic order, or give one to a crystal that really has none.", "With a U, an order of the d orbitals can distort a crystal far more than it really does."], "caution": "The crystal's structure or ground state is in some doubt; see the notes after the results.", "values": {"is_altermagnet": false, "largest_spin_moment_within_a_sphere_μB": 4.35}, "structure": {"cell": {"a": 8.528, "b": 8.539, "c": 8.549, "alpha": 90.21, "beta": 119.85, "gamma": 119.78}, "sites": [["Mn", "1a", 0, 0, 0], ["Mn", "1a", 0.0016, 0.4973, 0.4994], ["Ti", "1a", 0.7079, 0.6437, 0.3533], ["V", "1a", 0.2806, 0.8566, 0.1385], ["V", "1a", 0.2888, 0.3513, 0.6439], ["V", "1a", 0.7183, 0.1416, 0.8586], ["P", "1a", 0.2072, 0.457, 0.2518], ["P", "1a", 0.2088, 0.9561, 0.4589], ["P", "1a", 0.4956, 0.7473, 0.9546], ["P", "1a", 0.5, 0.249, 0.0397], ["P", "1a", 0.7892, 0.0424, 0.5388], ["P", "1a", 0.7901, 0.5375, 0.7484], ["O", "1a", 0.0203, 0.7607, 0.4346], ["O", "1a", 0.0377, 0.2635, 0.0903], ["O", "1a", 0.1778, 0.4317, 0.4175], ["O", "1a", 0.1778, 0.9475, 0.2649], ["O", "1a", 0.1851, 0.1163, 0.503], ["O", "1a", 0.1859, 0.6162, 0.1993], ["O", "1a", 0.3142, 0.0879, 0.0475], ["O", "1a", 0.325, 0.5815, 0.7611], ["O", "1a", 0.3695, 0.8039, 0.9874], ["O", "1a", 0.3867, 0.3174, 0.8799], ["O", "1a", 0.4219, 0.9902, 0.6167], ["O", "1a", 0.4348, 0.5046, 0.3175], ["O", "1a", 0.5633, 0.4928, 0.6814], ["O", "1a", 0.577, 0.0112, 0.379], ["O", "1a", 0.6089, 0.6821, 0.1168], ["O", "1a", 0.6247, 0.1915, 0.0066], ["O", "1a", 0.6736, 0.4136, 0.2347], ["O", "1a", 0.6803, 0.91, 0.9466], ["O", "1a", 0.8077, 0.8804, 0.4925], ["O", "1a", 0.8163, 0.3817, 0.8085], ["O", "1a", 0.8196, 0.0517, 0.7323], ["O", "1a", 0.822, 0.5594, 0.5843], ["O", "1a", 0.9619, 0.7318, 0.9108], ["O", "1a", 0.9801, 0.2366, 0.5646]], "relaxed_in": "r²SCAN+U (U = 1.7 eV on Mn, 1.4 eV on Ti and 1 eV on V)", "starting_structure": "a calculated one from the Materials Project"}, "ground_state": {"method": "r²SCAN+U", "program": "dft", "energy_above_hull_meV_per_atom": 5, "magnetic_order": "antiferromagnetic", "kind_of_order_is_decided_in_this_method": false}, "notes_on_the_results": {"notes": ["In the calculated order, spins are opposed in all of the Mn1–V3 pairs at 2.95 Å and in all of the Mn1–V1 pairs at 2.95 Å. An element's sites are numbered as they come in the structure. The real crystal's pattern can be another.", "It isn't an altermagnet, since a translation takes one spin's atoms to the other's, which makes the two spins' bands the same at every k-point. None of the orders that were searched is one.", "The remaining notes are on the crystal's structure and ground state.", "The crystal's structure is within 0.1 Å of space group R3.", "The crystal's relaxation began in space group R3 with 36 atoms in the primitive cell, and didn't keep that symmetry.", "The magnetic order is undecided, since the lowest states are too close to rank with confidence."]}}